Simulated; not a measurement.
{"formula": "LiNbO3", "space_group": "R3c", "property": "a dopant's or impurity's charge states, levels and formation energy", "of": {"defect": "Ni on Nb's site"}, "series": ["Guests on Nb's site in LiNbO3 (R3c)", "Ni on Nb's site in different crystals"], "results": {"r²SCAN": {"method": {"name": "r²SCAN supercell at one k-point, searched from several starting structures in PBEsol, corrected for its size, and set against HSE06's band edges, with the energies of the states that are stable or nearly so from a larger supercell of 190 atoms", "program": "VASP 6.6.1 for the supercells and the alignment of the band edges, and our DFT code for the host's permittivities, gap in HSE06 and competing phases, with our own scripts for the search, the relaxations and the size correction", "known_error": "As it's run here, against 45 measured levels of 3d metals on a site (19 in Si or Ge), this method was 0.21 eV off on average, or 17% of the gap (101% at worst), and mostly too high, where guessing mid-gap is 24% off. Any that it didn't find in the gap (8) count as at its edge. That missed our pass mark, since it often mistook the change from one guest to another. As it's run here, 30 levels of 3d metals were 0.19 eV from measured ones on average, or 22% of their mean depth, and mostly too high. Any that it didn't find in the gap (1) count as at its edge. The tests of the method as it's run here weren't blind: the calculation, and our rules for which values count, were refined after results on those cases had been seen, though nothing was fitted to them. With earlier builds and no larger supercell, a blind test passed our mark on 28 levels of Ti to Cu, nearly all in tetrahedral semiconductors, whose depths were 0.18 eV from measured ones on average (21% of the mean depth), though both in gaps of over 3.5 eV were 0.8 eV too high. Formation energies were checked only for 8 interstitial 3d metals in Si, and were 0.43 eV (16%) from measured ones on average, and mostly too low.", "formation_energies": "They are VASP's, all raised by 0.49 eV, which is our DFT code's difference from it on single points at a charge of −3, each with its own elements. That is because VASP's PAW files here are lighter. The codes' difference can change with the guest's valence and bonds, so at another charge most of that shift may not apply."}, "values": {"host_band_gap_in_HSE06_eV": 5.03, "stable_charges": [3, 2, 1, -1, -2, -3], "further_charges_may_be_stable": true, "transition_levels": [{"charges": "+3/+2", "above_valence_band_eV": 1.11, "below_conduction_band_eV": 3.92}, {"charges": "+2/+1", "above_valence_band_eV": 1.33, "below_conduction_band_eV": 3.7}, {"charges": "+1/-1", "above_valence_band_eV": 1.58, "below_conduction_band_eV": 3.45}, {"charges": "-1/-2", "above_valence_band_eV": 2.25, "below_conduction_band_eV": 2.78}, {"charges": "-2/-3", "above_valence_band_eV": 2.28, "below_conduction_band_eV": 2.75}], "formation_energy_with_fermi_level_at_valence_band_top_eV": {"+3": -0.4, "+2": 0.71, "+1": 2.04, "0": 3.7, "-1": 5.2, "-2": 7.45, "-3": 9.72}, "formation_energy_with_fermi_level_in_mid_gap_eV": 2.18, "growth_for_these_energies": {"favours_the_defect": "most", "chemical_potentials_from_elements_at_0_K_eV": {"Ni": -1.31, "Nb": -7.72}, "in_equilibrium_with": ["O₂ gas at 1000 K and 1 bar", "solid NiO from the Materials Project", "solid Li₃NbO₄ from the Materials Project"]}, "unpaired_electrons": {"+3": 2, "+2": 1, "+1": 0, "-1": 0, "-2": 1, "-3": 2}, "capture_of_a_carrier": {"charge_before": -2, "captures": "electron", "zero_phonon_line_eV": 2.75, "relaxation_energy_eV": 1.01, "mean_phonon_energy_meV": 79, "huang_rhys_factor": 12.8, "classical_barrier_to_nonradiative_capture_eV": 0.75, "emission_peak_if_radiative_eV": 1.74, "emission_width_at_300_K_eV": 0.7}}, "bader_charges": {"method": "Bader's partition of r²SCAN's density in our DFT code, on VASP's structures and spins, in units of e. They are usually much smaller than formal charges.", "by_the_cell's_charge": {"+3": {"guest": 1.57, "atom_that_it_replaces": 2.87, "nearest_neighbours": [{"element": "O", "count": 6, "mean_charge": -0.74, "in_the_perfect_crystal": -1.26}]}, "+2": {"guest": 1.58, "atom_that_it_replaces": 2.87, "nearest_neighbours": [{"element": "O", "count": 6, "mean_charge": -0.84, "in_the_perfect_crystal": -1.26}]}, "+1": {"guest": 1.58, "atom_that_it_replaces": 2.87, "nearest_neighbours": [{"element": "O", "count": 6, "mean_charge": -0.93, "in_the_perfect_crystal": -1.26}]}, "−1": {"guest": 1.61, "atom_that_it_replaces": 2.87, "nearest_neighbours": [{"element": "O", "count": 6, "mean_charge": -1.15, "in_the_perfect_crystal": -1.26}]}, "−2": {"guest": 1.52, "atom_that_it_replaces": 2.87, "nearest_neighbours": [{"element": "O", "count": 6, "mean_charge": -1.2, "in_the_perfect_crystal": -1.26}]}, "−3": {"guest": 1.37, "atom_that_it_replaces": 2.87, "nearest_neighbours": [{"element": "O", "count": 6, "mean_charge": -1.24, "in_the_perfect_crystal": -1.26}]}}}, "second_code": {"method": "Our DFT code repeated the stable states in r²SCAN as single points on VASP's structures and spins, with its own PAW files and its own energies of the elements. It then searched each for a lower electronic state, with the spin free and the atoms held. The structures, the band edges, any change in a larger supercell and any hydrogen-like estimate are taken from the first calculation, so those aren't checked.", "levels_above_valence_band": {"(+3/+2)": {"VASP_eV": 1.11, "dft_eV": 1.11, "difference_as_percent_of_the_gap": 0.0}, "(+2/+1)": {"VASP_eV": 1.33, "dft_eV": 1.38, "difference_as_percent_of_the_gap": 1.0}, "(+1/−1)": {"VASP_eV": 1.58, "dft_eV": 1.61, "difference_as_percent_of_the_gap": 0.7}, "(−1/−2)": {"VASP_eV": 2.25, "dft_eV": 2.2, "difference_as_percent_of_the_gap": -0.9}, "(−2/−3)": {"VASP_eV": 2.28, "dft_eV": 2.24, "difference_as_percent_of_the_gap": -0.7}}, "formation_energy_from_the_elements_in_mid_gap": {"dft_eV": 8.59, "difference_as_percent": 6.1}, "search_by_charge": {"+3": "It found no state more than 0.05 eV lower.", "+2": "It found no state more than 0.05 eV lower.", "+1": "It found no state more than 0.05 eV lower.", "−1": "It found no state more than 0.05 eV lower.", "−2": "It found no state more than 0.05 eV lower.", "−3": "It found no state more than 0.05 eV lower."}}, "g0w0": {"method": "Our DFT code ran G₀W₀ from r²SCAN, without spin–orbit coupling, on the host's own cell, with a k-mesh of 3×3×3, and on the defect's closed shells, with the supercell's 80 sites and one k-point. A closed shell's quasiparticle gives the level with the atoms held, and our own code corrects that for the cell's size, taking its charge as a point. VASP's energy of the relaxation that follows is added where an electron leaves, and subtracted where one arrives. A level that takes several electrons at once is the mean of its steps. These levels weren't converged in the cell's size or checked against measurements, and a d or f level can depend strongly on the functional from which G₀W₀ starts.", "host's_gap_eV": 5.3, "levels": {"(+2/+1)": {"r²SCAN's_level_as_percent_of_HSE06's_gap": 27, "G₀W₀'s_level_above_its_valence_band_eV": 1.27, "as_percent_of_its_gap": 24, "steps": [{"from_charge": 1, "to_charge": 2, "G₀W₀'s_level_with_the_atoms_held_eV": 0.46, "r²SCAN's_relaxation_energy_eV": 0.86, "change_in_a_larger_supercell_eV": -0.05}]}, "(+1/−1)": {"r²SCAN's_level_as_percent_of_HSE06's_gap": 31, "G₀W₀'s_level_above_its_valence_band_eV": 1.52, "as_percent_of_its_gap": 29, "steps": [{"from_charge": 1, "to_charge": 0, "G₀W₀'s_level_with_the_atoms_held_eV": 3.07, "r²SCAN's_relaxation_energy_eV": 1.4, "change_in_a_larger_supercell_eV": 0.01}, {"from_charge": -1, "to_charge": 0, "G₀W₀'s_level_with_the_atoms_held_eV": 0.53, "r²SCAN's_relaxation_energy_eV": 0.76, "change_in_a_larger_supercell_eV": 0.08}]}, "(−1/−2)": {"r²SCAN's_level_as_percent_of_HSE06's_gap": 45, "G₀W₀'s_level_above_its_valence_band_eV": 2.34, "as_percent_of_its_gap": 44, "steps": [{"from_charge": -1, "to_charge": -2, "G₀W₀'s_level_with_the_atoms_held_eV": 3.23, "r²SCAN's_relaxation_energy_eV": 0.92, "change_in_a_larger_supercell_eV": 0.03}]}}}}, "HSE06": {"method": {"name": "HSE06 supercell at one k-point, with the atoms relaxed from where r²SCAN left them after a search in PBEsol, and also from where the other hybrid did, and corrected for its size, with r²SCAN's changes of energy in a larger supercell of 190 atoms", "program": "Our DFT code, after the semilocal runs in VASP 6.6.1, with our own scripts for the search, the relaxations and the size correction", "known_error": "As it's run here, against 45 measured levels of 3d metals on a site (19 in Si or Ge), this method was 0.18 eV off on average, or 16% of the gap (101% at worst), where guessing mid-gap is 24% off. Any that it didn't find in the gap (7) count as at its edge. That missed our pass mark, since it often mistook the change from one guest to another. As it's run here, 30 levels of 3d metals were 0.18 eV from measured ones on average, or 21% of their mean depth. Any that it didn't find in the gap (5) count as at its edge. The tests of the method as it's run here weren't blind: the calculation, and our rules for which values count, were refined after results on those cases had been seen, though nothing was fitted to them."}, "values": {"host_band_gap_eV": 5.13, "stable_charges": [3, 2, 1, -3, -5], "further_charges_may_be_stable": true, "transition_levels": [{"charges": "+3/+2", "above_valence_band_eV": 1.21, "below_conduction_band_eV": 3.92}, {"charges": "+2/+1", "above_valence_band_eV": 1.39, "below_conduction_band_eV": 3.74}, {"charges": "+1/-3", "below_conduction_band_eV": 3.35}, {"charges": "-3/-5", "above_valence_band_eV": 4.86, "below_conduction_band_eV": 0.27}]}}, "DD-RSH-CAM": {"method": {"name": "DD-RSH-CAM supercell at one k-point, with the atoms relaxed from where r²SCAN left them after a search in PBEsol, and also from where the other hybrid did, and from its own state with a further hole, and corrected for its size, with r²SCAN's changes of energy in a larger supercell of 190 atoms", "program": "Our DFT code, after the semilocal runs in VASP 6.6.1, with our own scripts for the search, the relaxations and the size correction", "known_error": "As it's run here, against 42 measured levels of 3d metals on a site (19 in Si or Ge), this method was 0.23 eV off on average, or 19% of the gap (89% at worst), where guessing mid-gap is 24% off. Any that it didn't find in the gap (7) count as at its edge. That missed our pass mark, since it often mistook the change from one guest to another. It gave no value for 3 more. As it's run here, 27 levels of 3d metals were 0.44 eV from measured ones on average, or 51% of their mean depth. We count that as a miss. Any that it didn't find in the gap (7) count as at its edge. It gave no value for 3 more, which may be the harder ones. The tests of the method as it's run here weren't blind: the calculation, and our rules for which values count, were refined after results on those cases had been seen, though nothing was fitted to them."}, "values": {"host_band_gap_eV": 6.19, "stable_charges": [3, 2, 0, -3, -5], "further_charges_may_be_stable": true, "transition_levels": [{"charges": "+3/+2", "above_valence_band_eV": 2.1, "below_conduction_band_eV": 4.09}, {"charges": "+2/0", "above_valence_band_eV": 2.26, "below_conduction_band_eV": 3.93}, {"charges": "0/-3", "above_valence_band_eV": 2.56, "below_conduction_band_eV": 3.64}, {"charges": "-3/-5", "above_valence_band_eV": 5.64, "below_conduction_band_eV": 0.56}]}}}, "formation_energy_from_the_elements_in_mid_gap": {"about": "The guest comes from its element at 0 K, and any atom that it replaces returns to its own, so no compound limits their chemical potentials. The Fermi level is in the middle of HSE06's gap, and each method has its own lowest charge there. The elements have r²SCAN's structures and magnetic orders in each method, but for weak moments and moves worth under 0.05 eV, and any change that r²SCAN found in a larger supercell is added in each, unless the notes on HSE06 say otherwise. Unless it's noted otherwise, the r²SCAN and rev-vdW-DF2 values are VASP's, shifted by our DFT code's difference from it on single points in r²SCAN. The HSE06 value comes from the same code and supercells as its levels, with no dispersion forces. The rev-vdW-DF2 value comes from single points in VASP on r²SCAN's structures and spins, at each charge within 0.5 eV of the lowest in r²SCAN. HSE06's and rev-vdW-DF2's formation energies haven't been checked against measurements. The charge in mid-gap is −3 in r²SCAN, −3 in HSE06, −2 in rev-vdW-DF2. HSE06's value rests on elemental Nb and Ni, and a hybrid is poorly suited to a magnetic metal. The shift of VASP's values is 0.49 eV upwards.", "r²SCAN": {"program": "VASP, shifted towards our DFT code", "charge": -3, "energy_eV": 8.59}, "HSE06": {"program": "our DFT code", "charge": -3, "energy_eV": 7.83, "by_charge_with_fermi_level_at_valence_band_top_eV": {"+3": 5.83, "+2": 7.04, "+1": 8.43, "−3": 15.53, "−5": 25.25}}, "rev-vdW-DF2": {"program": "VASP, shifted towards our DFT code", "charge": -2, "energy_eV": 8.76}, "agreement": {"on_the_sign": "they agree", "spread_eV": 0.93, "spread_as_percent_of_the_mean_size": 11}}, "explaining_quantities": {"about": "These are for the first supercell, and the charges that came out stable, except those whose energy is only an estimate. Each functional relaxes from the last one's structure, and stops once it's predicted to gain under 8 meV more (16 in r²SCAN, after its first step), so distances may be a few hundredths of an Å off its own minimum, or still the last one's. One k-point can split bonds that should be equal, by as much as 6% for a soft centre in a narrow gap, and so a splitting of that size doesn't show a real distortion. A guest's move off its site may be false too. Orbitals are Kohn–Sham ones at the supercell's one k-point, which misses the band edges, and count from that functional's own valence-band top with no correction for the cell's charge, so they aren't transition levels. The nearest atoms needn't all be bonded.", "host_band_edges_on_r²SCAN's_structure_with_the_mean_potentials_aligned": {"r²SCAN": {"valence_band_top_eV": 0.0, "conduction_band_bottom_eV": 3.94}, "HSE06": {"valence_band_top_eV": -0.71, "conduction_band_bottom_eV": 4.32}}, "host_static_permittivity_in_r²SCAN_principal_values": [24.3, 39.6, 39.6], "r²SCAN": {"moments_and_shares": "within VASP's atomic spheres", "nearest_atoms_of_the_replaced_atom_Å": {"O": [2.13, 2.13, 2.14]}, "by_charge": {"+3": {"nearest_atoms_Å": {"O": [1.79, 1.8, 1.84, 1.86, 1.91, 1.93]}, "guest_off_its_site_Å": 0.56, "largest_move_of_a_host_atom_Å": 0.83, "the_cell's_moment_μB": 2, "moment_on_the_guest_μB": -0.01, "highest_filled_orbital": {"eV": 0.0, "percent_on_the_guest": 2}, "lowest_empty_orbital": {"eV": 0.82, "percent_on_the_guest": 3}}, "+2": {"nearest_atoms_Å": {"O": [1.81, 1.83, 1.84, 1.86, 1.87, 1.87]}, "guest_off_its_site_Å": 0.48, "largest_move_of_a_host_atom_Å": 0.96, "the_cell's_moment_μB": 1, "moment_on_the_guest_μB": -0.05, "highest_filled_orbital": {"eV": 0.57, "percent_on_the_guest": 9}, "lowest_empty_orbital": {"eV": 1.21, "percent_on_the_guest": 7}}, "+1": {"nearest_atoms_Å": {"O": [1.83, 1.84, 1.84, 1.85, 1.94]}, "guest_off_its_site_Å": 0.37, "largest_move_of_a_host_atom_Å": 0.75, "the_cell's_moment_μB": 0, "highest_filled_orbital": {"eV": 0.59, "percent_on_the_guest": 6}, "lowest_empty_orbital": {"eV": 1.91, "percent_on_the_guest": 52}}, "-1": {"no_atom_moved_in_this_functional": true, "nearest_atoms_Å": {"O": [1.88, 1.88, 1.88, 1.93, 1.94, 1.94]}, "guest_off_its_site_Å": 0.13, "largest_move_of_a_host_atom_Å": 0.16, "the_cell's_moment_μB": 0, "highest_filled_orbital": {"eV": 0.3, "percent_on_the_guest": 22}, "lowest_empty_orbital": {"eV": 1.93, "percent_on_the_guest": 51}}, "-2": {"nearest_atoms_Å": {"O": [1.95, 1.95, 2.04, 2.1]}, "guest_off_its_site_Å": 0.12, "largest_move_of_a_host_atom_Å": 0.16, "the_cell's_moment_μB": 1, "moment_on_the_guest_μB": 0.9, "highest_filled_orbital": {"eV": 1.04, "percent_on_the_guest": 42}, "lowest_empty_orbital": {"eV": 1.84, "percent_on_the_guest": 48}}, "-3": {"nearest_atoms_Å": {"O": [2.02, 2.02, 2.02, 2.07, 2.08, 2.08]}, "guest_off_its_site_Å": 0.12, "largest_move_of_a_host_atom_Å": 0.18, "the_cell's_moment_μB": 2, "moment_on_the_guest_μB": 1.64, "highest_filled_orbital": {"eV": 1.29, "percent_on_the_guest": 78}, "lowest_empty_orbital": {"eV": 3.78, "percent_on_the_guest": 0}}}}, "HSE06": {"moments_and_shares": "Hirshfeld's and Voronoi's, in our DFT code", "nearest_atoms_of_the_replaced_atom_Å": {"O": [1.86, 1.87, 1.87, 2.13, 2.13, 2.14]}, "by_charge": {"+3": {"nearest_atoms_Å": {"O": [1.79, 1.91, 1.92, 1.97]}, "guest_off_its_site_Å": 0.63, "largest_move_of_a_host_atom_Å": 1.65, "the_cell's_moment_μB": 0, "highest_filled_orbital": {"eV": 0.0, "percent_on_the_guest": 0}, "lowest_empty_orbital": {"eV": 2.54, "percent_on_the_guest": 45}}, "+2": {"nearest_atoms_Å": {"O": [1.85, 1.98, 1.99, 1.99]}, "guest_off_its_site_Å": 0.57, "largest_move_of_a_host_atom_Å": 0.97, "the_cell's_moment_μB": 3, "moment_on_the_guest_μB": 0.9, "highest_filled_orbital": {"eV": 0.24, "percent_on_the_guest": 19}, "lowest_empty_orbital": {"eV": 2.73, "percent_on_the_guest": 2}}, "+1": {"nearest_atoms_Å": {"O": [1.84, 1.96, 1.96, 2.06, 2.15]}, "guest_off_its_site_Å": 0.59, "largest_move_of_a_host_atom_Å": 0.97, "the_cell's_moment_μB": 4, "moment_on_the_guest_μB": 2.1, "highest_filled_orbital": {"eV": 0.22, "percent_on_the_guest": 5}, "lowest_empty_orbital": {"eV": 2.75, "percent_on_the_guest": 57}}, "-3": {"nearest_atoms_Å": {"O": [2.04, 2.04, 2.04, 2.11, 2.12, 2.12]}, "guest_off_its_site_Å": 0.11, "largest_move_of_a_host_atom_Å": 0.18, "the_cell's_moment_μB": 2, "moment_on_the_guest_μB": 1.72, "highest_filled_orbital": {"eV": 0.74, "percent_on_the_guest": 23}, "lowest_empty_orbital": {"eV": 5.11, "percent_on_the_guest": 0}}, "-5": {"nearest_atoms_Å": {"O": [2.01, 2.04, 2.05, 2.08, 2.12, 2.13]}, "guest_off_its_site_Å": 0.12, "largest_move_of_a_host_atom_Å": 0.19, "the_cell's_moment_μB": 2, "moment_on_the_guest_μB": 1.72, "highest_filled_orbital": {"eV": 4.25, "percent_on_the_guest": 0}, "lowest_empty_orbital": {"eV": 5.12, "percent_on_the_guest": 0}}}}, "DD-RSH-CAM": {"moments_and_shares": "Hirshfeld's and Voronoi's, in our DFT code", "nearest_atoms_of_the_replaced_atom_Å": {"O": [1.85, 1.86, 1.86, 2.13, 2.13, 2.13]}, "by_charge": {"+3": {"nearest_atoms_Å": {"O": [1.93, 2.08, 2.1, 2.43]}, "guest_off_its_site_Å": 0.76, "largest_move_of_a_host_atom_Å": 2.06, "the_cell's_moment_μB": 0, "moment_on_the_guest_μB": -1.79, "highest_filled_orbital": {"eV": 0.04, "percent_on_the_guest": 4}, "lowest_empty_orbital": {"eV": 4.28, "percent_on_the_guest": 2}}, "+2": {"nearest_atoms_Å": {"O": [1.83, 1.95, 1.98, 2.02, 2.02]}, "guest_off_its_site_Å": 0.62, "largest_move_of_a_host_atom_Å": 0.94, "the_cell's_moment_μB": 5, "moment_on_the_guest_μB": 2.36, "highest_filled_orbital": {"eV": 0.0, "percent_on_the_guest": 2}, "lowest_empty_orbital": {"eV": 4.64, "percent_on_the_guest": 5}}, "0": {"nearest_atoms_Å": {"O": [2.05, 2.06, 2.06]}, "guest_off_its_site_Å": 0.24, "largest_move_of_a_host_atom_Å": 0.15, "the_cell's_moment_μB": 5, "moment_on_the_guest_μB": 1.89, "highest_filled_orbital": {"eV": 0.02, "percent_on_the_guest": 5}, "lowest_empty_orbital": {"eV": 4.53, "percent_on_the_guest": 5}}, "-3": {"nearest_atoms_Å": {"O": [2.04, 2.04, 2.05, 2.12, 2.13, 2.13]}, "guest_off_its_site_Å": 0.11, "largest_move_of_a_host_atom_Å": 0.18, "the_cell's_moment_μB": 2, "moment_on_the_guest_μB": 1.83, "highest_filled_orbital": {"eV": 0.35, "percent_on_the_guest": 7}, "lowest_empty_orbital": {"eV": 6.15, "percent_on_the_guest": 0}}, "-5": {"nearest_atoms_Å": {"O": [2.06, 2.06, 2.09, 2.14, 2.14]}, "guest_off_its_site_Å": 0.11, "largest_move_of_a_host_atom_Å": 0.2, "the_cell's_moment_μB": 2, "highest_filled_orbital": {"eV": 4.71, "percent_on_the_guest": 0}, "lowest_empty_orbital": {"eV": 6.21, "percent_on_the_guest": 0}}}}}, "structure": {"host": {"relaxed_in": "r²SCAN", "relaxed_by": "our DFT code", "cell": {"a": 5.138, "c": 13.884}, "sites": [["Li", "6a", 0, 0, 0], ["Nb", "6a", 0, 0, 0.2181], ["O", "18b", 0.0448, 0.3435, 0.2812]], "starting_structure": "a measured one from the Crystallography Open Database"}, "defect_in_r²SCAN": {"supercell_vectors_Å": [[-5.138, -8.899, 0.0], [-10.275, 0.0, 0.0], [-5.138, -2.966, -9.256]], "the_16_nearest_atoms_from_the_guest_by_charge_Å": {"+3": [["O", 0.85, -1.21, -1.01], ["O", -1.49, 0.15, -1.01], ["O", -0.79, -1.26, 1.09], ["O", 0.83, 1.37, -0.94], ["O", 1.11, 0.46, 1.48], ["O", -0.03, 1.12, 1.57], ["Li", 0.06, 0.17, -2.69], ["Li", -2.58, -1.32, -0.2], ["Li", 2.73, -1.42, -0.28], ["Li", 0.14, 3.19, -0.28], ["Nb", 0.08, -2.83, -1.83], ["O", -1.54, -2.93, -0.82], ["Nb", -2.48, 1.66, -1.78], ["Li", 0.13, -2.78, 2.09], ["Nb", 2.58, 1.62, -1.78], ["O", 2.01, -2.67, 1.38]], "+2": [["O", 0.78, -1.28, -1.03], ["O", -1.51, 0.18, -1.01], ["O", -0.05, 0.96, 1.57], ["O", -0.9, -1.18, 1.12], ["O", 1.18, 0.35, 1.4], ["O", 0.82, 1.35, -1.01], ["Li", 0.03, 0.15, -2.69], ["Li", -2.56, -1.34, -0.25], ["Li", 2.67, -1.44, -0.36], ["Li", 0.09, 3.13, -0.33], ["Li", 0.05, -2.75, 2.0], ["Nb", 0.03, -2.84, -1.88], ["Nb", -2.51, 1.61, -1.84], ["Nb", 2.54, 1.59, -1.85], ["O", -1.62, -3.0, -0.95], ["O", 1.95, -2.71, 1.31]], "+1": [["O", -0.06, 1.15, 1.42], ["O", 1.19, 0.38, 1.35], ["O", -1.48, 0.17, -1.09], ["O", 0.77, -1.31, -1.05], ["O", -0.95, -1.24, 1.07], ["O", 0.92, 1.3, -1.11], ["Li", 0.11, 0.12, -2.73], ["Li", -2.44, -1.39, -0.35], ["Li", 0.17, 3.06, -0.41], ["Li", 2.71, -1.44, -0.48], ["Li", 0.1, -2.76, 1.85], ["Nb", 0.1, -2.85, -1.98], ["Nb", -2.45, 1.58, -1.95], ["O", 2.0, -2.74, 1.2], ["O", -1.57, -3.07, -1.12], ["Nb", 2.62, 1.58, -1.98]], "-1": [["O", -0.6, 1.47, 1.0], ["O", 1.57, -0.22, 1.0], ["O", -0.98, -1.25, 1.0], ["O", 0.59, -1.41, -1.19], ["O", 0.91, 1.22, -1.2], ["O", -1.52, 0.19, -1.2], ["Li", -0.01, 0.0, -2.77], ["Li", -0.03, 2.85, -0.51], ["Li", 2.49, -1.41, -0.51], ["Li", -2.46, -1.46, -0.52], ["Li", -2.51, 1.45, 1.68], ["Li", 0.0, -2.9, 1.68], ["Li", 2.51, 1.45, 1.68], ["O", 1.61, 3.09, 1.04], ["O", 1.87, -2.95, 1.03], ["O", -3.49, -0.15, 1.04]], "-2": [["O", -0.59, 1.5, 1.0], ["O", 1.59, -0.23, 1.0], ["O", 0.6, -1.4, -1.21], ["O", -1.52, 0.2, -1.2], ["O", -1.08, -1.39, 1.04], ["O", 0.94, 1.32, -1.33], ["Li", 0.02, 0.03, -2.73], ["Li", -0.02, 2.83, -0.55], ["Li", 2.47, -1.38, -0.54], ["Li", -2.44, -1.44, -0.52], ["Li", -2.5, 1.44, 1.65], ["Li", 2.51, 1.44, 1.66], ["Li", -0.02, -2.92, 1.69], ["O", 1.61, 3.08, 1.02], ["O", 1.86, -2.95, 1.03], ["Nb", 0.0, -2.93, -2.17]], "-3": [["O", 1.72, -0.24, 1.02], ["O", -0.65, 1.61, 1.03], ["O", -1.07, -1.37, 1.03], ["O", 0.66, -1.46, -1.31], ["O", -1.6, 0.17, -1.32], ["O", 0.94, 1.32, -1.32], ["Li", 0.0, 0.01, -2.7], ["Li", -2.42, -1.44, -0.54], ["Li", -0.03, 2.82, -0.54], ["Li", 2.47, -1.39, -0.54], ["Li", -0.02, -2.9, 1.68], ["Li", -2.51, 1.47, 1.68], ["Li", 2.52, 1.44, 1.68], ["O", 1.86, -2.95, 1.02], ["O", 1.62, 3.08, 1.02], ["O", -3.48, -0.13, 1.02]]}}}, "notes": {"on all the methods": ["Charges from +3 to −5 were calculated, in a supercell of 80 atoms whose images lie 10.3 Å apart. There, at one mean-value k-point, away from Γ, VASP relaxed 128 defect structures with PBEsol, and then, with r²SCAN, the best at each charge that the defect held. A relaxation stops, often at its first step in the second functional, once it is predicted to gain under 4 meV more in the first or 8 meV in the second (16 after its first step), and that gain is counted. One that runs out of steps may have up to 50 meV left. The size correction (after Kumagai and Oba) uses a static permittivity of 24 to 40 by axis. Of the structures in PBEsol, 60 began from random distortions, at charges of +3, +2, +1, 0, −1, −2, −3, −4 and −5. Where PBEsol left other forms near the best there, the lowest few were relaxed in r²SCAN too. Last, three in PBEsol began from the best structure of a nearby charge. That stage found no clearly lower state that is counted. Afterwards the best structure was relaxed again in r²SCAN with another net moment: 2 μB at +3, 4 μB at +1, 3 μB at 0 and 5 μB at 0. Such starting structures were picked by the spins that a hybrid or a second code had found in a first pass, by close d orbitals, or by the next charge's new spin. That gave a lower state, in the first supercell by 0.80 eV at +3 (from 0 to 2 μB).", "No charge more positive than +3 was calculated, though it may reach one, so a level may be missing, and the formation energy too high.", "Only the nearest neighbours are listed, so longer bonds may be left out.", "Every value leaves out spin–orbit coupling, which in r²SCAN narrows the host's gap by 0.04 eV (1%).", "The host was relaxed with its symmetry kept. On a coarser k-mesh that both codes took, VASP's gap with the supercell's PAW files differs from our DFT code's in HSE06 by −0.108 eV (−2.2%), and in DD-RSH-CAM by −0.125 eV (−2.1%). The conduction-band bottom is set by our DFT code's gap, so depths below it from VASP's cells would change by as much against VASP's own.", "DD-RSH-CAM's share of exact exchange comes from the electronic permittivity in r²SCAN, and wasn't made self-consistent. Fitted to the screening in the random-phase approximation on r²SCAN's bands, its inverse range is 1.40 Å⁻¹.", "The search can still miss a lower structure. In 91 settled defects of a random sample, twelve further random starting structures at each charge that they held lowered the least energy at some Fermi level by over 0.1 eV in 11, in r²SCAN's first supercell. The median of those falls was 0.4 eV (17% of the gap), and the largest 1.9 eV. Counting unstable charges too, 27 of 424 states fell by over 0.1 eV. This record's values include no such further random structures.", "To scale any error here, 0.1 eV is 2% of this crystal's gap in HSE06. The tests and other runs of ours that the methods' notes cite mostly used earlier builds of the programs."], "on r²SCAN": ["Aligned by the mean electrostatic potential, HSE06's valence-band top lies 0.71 eV below r²SCAN's, and its conduction-band bottom 0.38 eV above r²SCAN's, whose gap is 3.94 eV with the supercell's settings. Unless it is said below, a deep level stays put while those edges move, so its depth changes by that edge's shift.", "With r²SCAN, VASP also relaxed the states that are stable or nearly so in a larger supercell, of 190 atoms whose images lie 13.7 Å apart, and corrected them likewise. That changed their energies by +0.07 eV at +3, +0.01 eV at +2, −0.04 eV at +1, −0.03 eV at 0, +0.04 eV at −1, +0.08 eV at −2, +0.07 eV at −3 and +0.31 eV at −4. The results include those changes, while the structures and the relaxation that follows a capture are the first cell's. Any other charge takes the change of the nearest one that was repeated. Counting from the valence-band top, the first cell alone gave (+3/+2) at 1.17 eV; (+2/+1) at 1.39 eV; (+1/−1) at 1.54 eV; (−1/−2) at 2.22 eV; (−2/−3) at 2.29 eV; (−3/−4) at 4.81 eV.", "The level (+1/−1) takes more than one electron at once, but there the charge 0 lies 0.08 eV higher, so near that a negative U isn't shown.", "At a charge of −3, with two unpaired electrons and 82% of the atoms' spin on one Ni, it has 6 O at 2.02 to 2.08 Å, where Nb had 6 O at 1.88 to 2.14 Å. At a charge of −2, with one unpaired electron and 73% of the atoms' spin on one Ni, it has 6 O at 1.90 to 2.10 Å, where Nb had 6 O at 1.88 to 2.14 Å. At a charge of −1, it has 6 O at 1.88 to 1.94 Å, where Nb had 6 O at 1.88 to 2.14 Å. At a charge of +1, it has 6 O at 1.83 to 1.94 Å, where Nb had 6 O at 1.88 to 2.14 Å, and lies 0.4 Å off the site, and 2 O atoms have moved 0.8 Å off their sites, and two O have formed a bond of 1.46 Å. At a charge of +2, with one unpaired electron and 55% of the atoms' spin on one O, it has 6 O at 1.81 to 1.87 Å, where Nb had 6 O at 1.88 to 2.14 Å, and lies 0.5 Å off the site, and one O atom has moved 1.0 Å off its site, and two O have formed a bond of 1.38 Å.", "At a charge of −2 the defect can capture an electron from the conduction-band bottom, which frees 2.75 eV. The atoms then move, by 1.5 amu^½ Å in mass-weighted distance, and give 1.01 eV to phonons, so the emission peaks at 1.74 eV. Of that relaxation, 0.42 eV is the correction for the cell's size, mostly for the ions' polarisation beyond it. The motion and its forces are only those within the cell. By the forces that set off that motion, the phonons' mean energy is 79 meV, and so the Huang–Rhys factor is 13. That makes the band 0.66 eV wide at half its height in the cold, and 0.70 eV at 300 K. The two states' parabolas cross 0.75 eV up, which is the classical barrier to capture without light. Any error in HSE06's gap passes into these energies. Stiff modes rule the phonons' mean energy, so the Huang–Rhys factor is a lower bound. This isn't the light of a transition within Ni's own d or f shells, which wasn't calculated. The electron is taken from its band's edge, though by this method it first traps itself in this crystal, by 0.37 eV, which would lower the zero-phonon line by as much. In our tests of an earlier version of this method in GaN, emission peaks were 0.15 to 0.9 eV too low, or 4 to 26% of its gap.", "Where Ni has a partly filled d or f shell, its levels are less sure, since r²SCAN misplaces such a shell.", "These further numbers aren't settled. A state at a charge of −5 isn't counted, since a carrier is too loosely held for this method to be trusted on its energy. If it is counted, then by r²SCAN's own states, at +3, +2, +1, 0, −1, −2, −3, −4 and −5, (−3/−5) lies 0.06 eV below the conduction-band bottom. A carrier in a wide orbital is counted from its band edge there, and moves with it from r²SCAN to HSE06. The energy of so spread an electron depends on the cell. At its one k-point, the perfect crystal's lowest empty level lies 0.00 eV above the conduction-band bottom.", "These numbers aren't settled, and are only for information. With the Fermi level at the valence-band top, the formation energy came out at 14.78 eV at a charge of −4.", "O₂ is taken as no richer than at 1000 K and 1 bar, and all else is at 0 K. With the Fermi level less than 0.13 eV above the valence-band top, or less than 1.79 eV below the conduction-band bottom, its energy is below zero, so it would form until it had pushed the Fermi level back.", "The charges +2 and −2 are stable by 0.11 eV at most, which is within this method's error, so they may not all be stable. Its structure at a charge of +3 isn't described here, and may differ by bonds that are broken or made. In such a compound of Nb, HSE06's gap may be too wide as well as too narrow, and the levels' depths err with it. The edges' error also passes into the formation energies of charged states, and of those with a shallow or localised carrier.", "The search was cut short on the side of more negative charges, so one that isn't counted may be stable near the conduction band.", "The chemical potentials rest on energies at 0 K in r²SCAN, by our DFT code, of the elements, the host and any competing phases, each relaxed within its symmetry and searched for lower magnetic states in small cells. Those phases were picked from lists of known and predicted crystals by earlier calculations and learned potentials' estimates, so one may have been missed. Unmeasured cells that seem to be only the host with a little of the guest weren't counted."], "on HSE06": ["Our DFT code then relaxed the perfect cell and 19 of the defect's structures in HSE06, on the same lattice. The perfect cell's atoms moved by up to 0.06 Å, which gained 0.96 eV, and the defect's structures were given the same moves beforehand. The valence-band top and the gap of 5.13 eV are HSE06's by our DFT code for the crystal's own cell, whose atoms were relaxed likewise, but on a k-mesh and with its symmetry kept. That widened the gap by 0.10 eV.", "At each structure's end our DFT code searched for a lower electronic state, with the net spin free. The atoms were held in that search, so it can miss a state that is lower only once they have moved. For the states that count it found none more than 0.03 eV lower.", "At a charge of +3 the defect was also relaxed from the structure and spin that it first had in DD-RSH-CAM, which gave no clearly lower state that it holds tightly. At a charge of +2 the defect was also relaxed from the structure and spin that it first had in DD-RSH-CAM, which gave no clearly lower state that it holds tightly. At a charge of +1 the defect was also relaxed from the structure and spin that it first had in DD-RSH-CAM, which gave the state that counts, whose gain on relaxing is from there. At a charge of 0 the defect was also relaxed from the structure and spin that it first had in DD-RSH-CAM, which gave the state that counts, whose gain on relaxing is from there. At a charge of −1 the defect was also relaxed from the structure and spin that it first had in DD-RSH-CAM, which gave no clearly lower state that it holds tightly. At a charge of −2 the defect was also relaxed from the structure and spin that it first had in DD-RSH-CAM, which gave no clearly lower state that it holds tightly.", "With r²SCAN, VASP also relaxed the states that are stable or nearly so in a larger supercell, of 190 atoms whose images lie 13.7 Å apart, and corrected them likewise. That changed their energies by +0.07 eV at +3, +0.01 eV at +2, −0.04 eV at +1, −0.03 eV at 0, +0.04 eV at −1, +0.08 eV at −2, +0.07 eV at −3 and +0.31 eV at −4. HSE06 wasn't run in that cell, and its energies at those charges are given the same changes. Any other charge takes the change of the nearest one that was repeated.", "It takes more than one electron at once (negative U), and there the charge 0 lies 0.32 eV higher, −1 lies 0.16 eV higher and −2 lies 0.02 eV higher. (−3/−5) lies 4.86 eV above the valence-band top and 0.27 eV below the conduction-band bottom. It takes more than one electron at once (negative U), and there the charge −4 lies 0.17 eV higher.", "Counting from the valence-band top, the study from r²SCAN's energies, in HSE06's gap of 5.03 eV on r²SCAN's structure, has (+3/+2) at 1.11 eV; (+2/+1) at 1.33 eV; (+1/−1) at 1.58 eV; (−1/−2) at 2.25 eV; (−2/−3) at 2.28 eV.", "At a charge of −3, with two unpaired electrons and 86% of the atoms' spin on one Ni, it has 6 O at 2.04 to 2.12 Å, where Nb had 6 O at 1.84 to 2.14 Å. At a charge of −5, with two unpaired electrons and 86% of the atoms' spin on one Ni, it has 6 O at 2.01 to 2.13 Å, where Nb had 6 O at 1.84 to 2.14 Å.", "The defect's own relaxation in HSE06 gained 2.06 eV at +3, 0.11 eV at +2, 0.04 eV at +1, 0.10 eV at 0, 0.03 eV at −1, 0.07 eV at −2, 0.13 eV at −3, 0.14 eV at −4 and 0.17 eV at −5.", "The following capture's numbers are only for information, and aren't settled, since one of its two states isn't counted as stable. At a charge of +1 the defect can capture an electron from the conduction-band bottom, which frees 3.03 eV. Its luminescence isn't settled, since with the atoms held the charge of 0 didn't stay on the defect, so these numbers are only for information. The atoms then move, by 6.9 amu^½ Å in mass-weighted distance, and give 3.10 eV to phonons, which is more than that, so it gives off no light. Of that relaxation, 0.21 eV is the correction for the cell's size, mostly for the ions' polarisation beyond it. The motion and its forces are only those within the cell. By the forces that set off that motion, the phonons' mean energy is 17 meV, and so the Huang–Rhys factor is 182. The two states' parabolas cross 0.00 eV up, which is the classical barrier to capture without light. Any error in HSE06's gap passes into these energies. This capture is at the level (+1/0), 2.10 eV above the valence-band top and 3.03 eV below the conduction-band bottom. That isn't among the levels above, since the state at a charge of 0 misses being stable by 0.32 eV where it comes nearest. In that state, with five unpaired electrons and 90% of the atoms' spin on one Ni and three O, it has 6 O at 1.94 to 2.07 Å, where Nb had 6 O at 1.84 to 2.14 Å.", "Where Ni has a partly filled d or f shell, its levels are less sure, since its starting structures and spins come from semilocal functionals, and a hybrid too can misplace such a shell. That near the conduction-band bottom, and at so high a charge, (−3/−5) may not lie in the gap at all, given the error of the correction for the cell's size. At a charge of −5 the correction for the cell's size is 0.4 eV. It takes the charge as a point, and hasn't been tested here at so high a charge, so what rests on that state is less sure than usual. The search stops at a charge of −5, though the defect may have room for more electrons. So a level may be missing where the Fermi level is high.", "The charge +2 is stable by only 0.09 eV, which is within this method's error, so it may not be stable at all. The study in r²SCAN doesn't count a charge of −5, since a carrier is too loosely held there. By that study one electron traps itself in the perfect crystal, and gains 0.37 eV. So the last electron may belong or pass to the host, and that charge may not be stable. In such a compound of Nb, HSE06's gap may be too wide as well as too narrow, and the levels' depths err with it.", "The search can miss holes that are trapped on separate anions, and the hybrid was given a further start for them only where its notes say so, on one choice of atoms. So a state with several holes may lie lower than any here, by some tenths of an eV or more, which would move or add levels on the valence band's side.", "At a charge of +3, some of the holes are in a bond between the host's own O atoms. In HSE06 the lowest such bond that we found in the perfect crystal, calculated likewise, has its own level (+2/0) 1.07 eV above the valence-band top. To move two of the defect's holes into one far away would cost 0.45 eV at +3. The perfect crystal wasn't tried with several such bonds, which may attract each other, so a level at which a second one forms may still be the host's."], "on DD-RSH-CAM": ["Our DFT code then relaxed the perfect cell and 20 of the defect's structures in DD-RSH-CAM, on the same lattice. The perfect cell's atoms moved by up to 0.08 Å, which gained 1.75 eV, and the defect's structures were given the same moves beforehand. The valence-band top and the gap of 6.19 eV are DD-RSH-CAM's by our DFT code for the crystal's own cell, whose atoms were relaxed likewise, but on a k-mesh and with its symmetry kept. That widened the gap by 0.16 eV. DD-RSH-CAM's share of exact exchange falls from 100% at short range to 20% at long range, which is the inverse of the crystal's electronic permittivity, and is half way between at 0.3 Å. Where a band edge is made of d levels whose shell isn't full, DD-RSH-CAM's gap can be far too wide: by 1 to 3 eV in the monoxides from MnO to NiO (Liu et al., 2020, J. Phys.: Condens. Matter 32, 015502). In our tests it is 0.7 eV too wide in TiO₂, whose shell is empty, and in LiCoO₂, whose cobalt has no moment, it is 6.5 eV where HSE06 gives 4.2.", "At each structure's end our DFT code searched for a lower electronic state, with the net spin free. The atoms were held in that search, so it can miss a state that is lower only once they have moved. At a charge of +3 the state that counts is that search's, with opposed moments and no net spin, and lies 2.39 eV below the state with no net spin from which the search began, which is part of its gain on relaxing. At a charge of +2 the state that counts is that search's, with five unpaired electrons, and lies 0.71 eV below the state with three unpaired electrons from which the search began, which is part of its gain on relaxing. At a charge of +1 the state that counts is that search's, with four unpaired electrons, and lies 2.15 eV below the state with no net spin from which the search began, which is part of its gain on relaxing. At a charge of 0 the state that counts is that search's, with five unpaired electrons, and lies 0.12 eV below the state with one unpaired electron from which the search began, which is part of its gain on relaxing. At a charge of −1 the state that counts is that search's, with four unpaired electrons, and lies 2.09 eV below the state with no net spin from which the search began, which is part of its gain on relaxing. At a charge of −2 the state that counts is that search's, with three unpaired electrons, and lies 0.05 eV below the state with one unpaired electron from which the search began, which is part of its gain on relaxing.", "At a charge of +3 the defect was also relaxed from the structure and spin that it first had in HSE06, which gave the state that counts, whose gain on relaxing is from there. At a charge of +2 the defect was also relaxed from the structure and spin that it first had in HSE06, which gave no clearly lower state that it holds tightly. At a charge of +1 the defect was also relaxed from the structure and spin that it first had in HSE06, which gave no clearly lower state that it holds tightly. At a charge of 0 the defect was also relaxed from the structure and spin that it first had in HSE06, which gave no clearly lower state that it holds tightly. At a charge of −1 the defect was also relaxed from the structure and spin that it first had in HSE06, which gave no clearly lower state that it holds tightly. At a charge of −2 the defect was also relaxed from the structure and spin that it first had in HSE06, which gave no clearly lower state that it holds tightly. At a charge of +1 the defect was also relaxed from this hybrid's state at a charge of 0, with a further hole put on another O nearby, which gave no clearly lower state with that hole trapped.", "With r²SCAN, VASP also relaxed the states that are stable or nearly so in a larger supercell, of 190 atoms whose images lie 13.7 Å apart, and corrected them likewise. That changed their energies by +0.07 eV at +3, +0.01 eV at +2, −0.04 eV at +1, −0.03 eV at 0, +0.04 eV at −1, +0.08 eV at −2, +0.07 eV at −3 and +0.31 eV at −4. DD-RSH-CAM wasn't run in that cell, and its energies at those charges are given the same changes. Any other charge takes the change of the nearest one that was repeated.", "As the Fermi level rises through the gap, the defect's charge goes from +3 to +2, then 0, then −3, then −5. (+3/+2) lies 2.10 eV above the valence-band top and 4.09 eV below the conduction-band bottom. (+2/0) lies 2.26 eV above the valence-band top and 3.93 eV below the conduction-band bottom. It takes more than one electron at once, but there the charge +1 lies 0.06 eV higher, so near that a negative U isn't shown. (0/−3) lies 2.56 eV above the valence-band top and 3.64 eV below the conduction-band bottom. It takes more than one electron at once (negative U), and there the charge −1 lies 0.46 eV higher and −2 lies 0.01 eV higher. (−3/−5) lies 5.64 eV above the valence-band top and 0.56 eV below the conduction-band bottom. It takes more than one electron at once (negative U), and there the charge −4 lies 0.16 eV higher.", "Counting from the valence-band top, the study from r²SCAN's energies, in HSE06's gap of 5.0 eV, has (+3/+2) at 1.11 eV; (+2/+1) at 1.33 eV; (+1/−1) at 1.58 eV; (−1/−2) at 2.25 eV; (−2/−3) at 2.28 eV. That puts (+3/+2) 3.92 eV, (+2/+1) 3.70 eV, (+1/−1) 3.45 eV, (−1/−2) 2.78 eV and (−2/−3) 2.75 eV below HSE06's conduction-band bottom.", "At a charge of −3, with two unpaired electrons and 91% of the atoms' spin on one Ni, it has 6 O at 2.04 to 2.13 Å, where Nb had 6 O at 1.83 to 2.13 Å. At a charge of +3, it has 5 O at 1.90 to 2.10 Å, where Nb had 6 O at 1.83 to 2.13 Å (of which 1 O is now 2.43 Å away), and lies 0.8 Å off the site, and one O atom has moved 2.1 Å off its site, and two O have formed a bond of 1.29 Å.", "The defect's own relaxation in DD-RSH-CAM gained 2.43 eV at +3, 0.97 eV at +2, 2.25 eV at +1, 2.36 eV at 0, 2.17 eV at −1, 1.22 eV at −2, 0.26 eV at −3, 0.27 eV at −4 and 0.32 eV at −5.", "The following capture's numbers are only for information, and aren't settled, since one of its two states isn't counted as stable. At a charge of 0 the defect can capture an electron from the conduction-band bottom, which frees 3.17 eV. Of that relaxation, 0.46 eV is the correction for the cell's size, mostly for the ions' polarisation beyond it. The motion and its forces are only those within the cell. By the forces that set off that motion, the phonons' mean energy is 62 meV, and so the Huang–Rhys factor is 23. That makes the band 0.70 eV wide at half its height in the cold, and 0.76 eV at 300 K. The two states' parabolas cross 0.54 eV up, which is the classical barrier to capture without light. Any error in DD-RSH-CAM's gap passes into these energies. This capture is at the level (0/−1), 3.02 eV above the valence-band top and 3.17 eV below the conduction-band bottom. That isn't among the levels above, since the state at a charge of −1 misses being stable by 0.46 eV where it comes nearest. In that state, with four unpaired electrons and 61% of the atoms' spin on one Ni, it has 6 O at 1.91 to 2.08 Å, where Nb had 6 O at 1.83 to 2.13 Å.", "Where Ni has a partly filled d or f shell, its levels are less sure, since its starting structures and spins come from semilocal functionals, and a hybrid too can misplace such a shell. At a charge of −5 the correction for the cell's size is 0.4 eV. It takes the charge as a point, and hasn't been tested here at so high a charge, so what rests on that state is less sure than usual. The search stops at a charge of −5, though the defect may have room for more electrons. So a level may be missing where the Fermi level is high.", "The study in r²SCAN doesn't count a charge of −5, since a carrier is too loosely held there. By that study one electron traps itself in the perfect crystal, and gains 0.37 eV. So the last electron may belong or pass to the host, and that charge may not be stable.", "The search can miss holes that are trapped on separate anions, and the hybrid was given a further start for them only where its notes say so, on one choice of atoms. So a state with several holes may lie lower than any here, by some tenths of an eV or more, which would move or add levels on the valence band's side.", "At a charge of +3 or +2, some of the holes are in a bond between the host's own O atoms. In DD-RSH-CAM the lowest such bond that we found in the perfect crystal, calculated likewise, has its own level (+2/0) 1.80 eV above the valence-band top. To move two of the defect's holes into one far away would cost 0.81 eV at +3 and 0.92 eV at +2. The perfect crystal wasn't tried with several such bonds, which may attract each other, so a level at which a second one forms may still be the host's."]}, "run_times": ["HSE06 single point, with a search for lower states, in our DFT code, 2 runs (80 atoms): 359 to 906 s each on 8 vCPUs (AMD EPYC, Intel Xeon).", "HSE06 relaxation, with a search for lower states, in our DFT code, 20 runs (80 atoms): 281 to 8,201 s each on 8 vCPUs (AMD EPYC, Intel Xeon).", "HSE06 band edges of the host in our DFT code (10 atoms): 14 s on 16 vCPUs (AMD EPYC).", "HSE06 relaxation of the host's own cell in our DFT code (10 atoms): 31 s on 8 vCPUs (AMD EPYC).", "HSE06 band edges of the host in our DFT code (10 atoms): 104 s on 8 vCPUs (Intel Xeon).", "DD-RSH-CAM single point, with a search for lower states, in our DFT code, 2 runs (80 atoms): 384 to 3,550 s each on 8 vCPUs (AMD EPYC, Intel Xeon).", "DD-RSH-CAM relaxation, with a search for lower states, in our DFT code, 24 runs (80 atoms): 386 to 26,111 s each on 8 vCPUs (AMD EPYC, Intel Xeon).", "DD-RSH-CAM band edges of the host in our DFT code (10 atoms): 30 s on 16 vCPUs (AMD EPYC).", "DD-RSH-CAM relaxation of the host's own cell in our DFT code (10 atoms): 57 s on 8 vCPUs (AMD EPYC).", "DD-RSH-CAM band edges of the host in our DFT code (10 atoms): 84 s on 8 vCPUs (Intel Xeon).", "HSE06 single point of a reference in our DFT code, 2 runs (1 atoms): 20 to 104 s each on 8 vCPUs (AMD EPYC).", "r²SCAN single point, with a search for lower states, in our DFT code, 7 runs (80 atoms): 29 to 174 s each on 8 vCPUs (AMD EPYC, Intel Xeon).", "r²SCAN single point of a reference in our DFT code, 2 runs (1 atoms): 5 s each on 8 vCPUs (AMD EPYC).", "G₀W₀ of the host in our DFT code (10 atoms): 11 s on 16 vCPUs (AMD EPYC).", "G₀W₀ of a doped supercell in our DFT code, 2 runs (80 atoms): 64 to 65 s each on 16 vCPUs (AMD EPYC)."]}